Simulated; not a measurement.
{"formula": "SrGdAuTe3", "space_group": "Cmcm", "property": "effective masses", "method": {"name": "r²SCAN+rVV10 without spin–orbit coupling or phonons, as the bare bands' conductivity masses, averaged over each edge's carriers at 300 K", "program": "The DFT code and BoltzTraP2 26.3.1", "known_error": "We have no test on magnets, whose masses depend strongly on the functional."}, "notes": ["A carrier's mass is the harmonic mean over directions.", "The distance to the next band is the least at one k-point, among the states within 0.1 eV of the edge.", "Spin–orbit coupling on its heavy atoms can change the masses markedly.", "The moments are held in their order, which a real crystal may have lost at 300 K. Another order, even of nearly the same energy, can halve or double a heavy mass.", "Coordinates of k are in the reciprocal axes of the conventional cell.", "The remaining notes are on the crystal's structure and ground state.", "Without spin–orbit coupling, a narrow gap in r²SCAN+rVV10 of a compound of Sb, Te, Hg or Tl can be too wide as well as too narrow.", "With spin–orbit coupling a gap in r²SCAN+rVV10 is usually too narrow, so it needn't be nearer the real one than the gap without.", "r²SCAN+rVV10 can choose the wrong magnetic order, or give one to a crystal that really has none."], "caution": "The crystal's structure or ground state is in some doubt; see the notes after the results.", "structure": {"cell": {"a": 4.373, "b": 14.658, "c": 11.388}, "sites": [["Sr", "4c", 0, 0.2371, 0.25], ["Gd", "4a", 0, 0, 0], ["Au", "4c", 0, 0.5325, 0.25], ["Te", "4c", 0, 0.9119, 0.25], ["Te", "8f", 0, 0.3549, 0.5567]], "relaxed_in": "r²SCAN+rVV10", "starting_structure": "a calculated one from the Alexandria database"}, "values": {"electron_mass_mₑ": 0.62, "electron_masses_by_direction_mₑ": {"along a": 0.29, "along b": 0.92, "along c": 3.9}, "electron_density_of_states_mass_mₑ": 1.2, "effective_density_of_conduction_states_at_300_K_per_cm3": 3.1e+19, "conduction_bottom_at": "zone-boundary point k = (0, 1, 0.5)", "distance_to_the_next_conduction_band_of_its_spin_eV": 0.3, "hole_mass_mₑ": 0.42, "hole_masses_by_direction_mₑ": {"along a": 0.19, "along c": 0.89, "along b": 1.2}, "hole_density_of_states_mass_mₑ": 0.55, "effective_density_of_valence_states_at_300_K_per_cm3": 1e+19, "valence_top_at": "Γ", "distance_to_the_next_valence_band_of_its_spin_eV": 0.05}, "ground_state": {"method": "r²SCAN+rVV10", "program": "dft", "energy_above_hull_meV_per_atom": 4, "magnetic_order": "antiferromagnetic", "kind_of_order_is_decided_in_this_method": false}, "notes_on_the_results": {"notes": ["The remaining notes are on the crystal's structure and ground state.", "The magnetic order is undecided, since the lowest states are too close to rank with confidence.", "The gap depends on the order: in r²SCAN+rVV10 and on the same k-points, another state, with a net moment of 7.0 μB per formula unit, has a gap that is 0.17 eV narrower."]}, "run_times": {"this_property": ["r²SCAN+rVV10 single point with band energies, 6 runs (12 atoms, 120 k-points, spin-polarised): from 16 s (bands at 53 k-points) to 96 s (bands at 320 k-points) on 16 vCPUs, summing to 5.2 min.", "BoltzTraP2, band interpolation and Boltzmann transport (12 atoms, 12 bands, 488 irreducible k-points): 39 s on 4 vCPUs (AMD EPYC).", "Together these used 86 vCPU-minutes."]}}